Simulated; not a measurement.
{"formula": "Y4Pd2O", "space_group": "P2_1/m", "property": "Bader charges", "method": {"name": "r²SCAN, with Bader's analysis of the density", "program": "our DFT code", "known_error": "In our tests on over 100 crystals, our DFT code's and VASP's mean charges of an element differed by 0.01 e in the median, and by about 0.3 e at most, in perchlorates, where our DFT code's match a calculation with all the electrons."}, "notes": ["Sites are numbered by element in the order of the structure's list, and are given only where an element's atoms differ by 0.05 e or more.", "A Bader charge is not an oxidation state: in a salt it's usually smaller, and in an alloy it also counts how the atoms share the space.", "Our own script averages the atoms' charges, and gives any maximum of the density on a bond between two like atoms of a non-metal or metalloid to those atoms.", "Electrons between the atoms, as in an electride, count as an atom's unless the density has a maximum there."], "values": {"mean_charges_e": {"Y": 1.56, "Pd": -2.37, "O": -1.49}, "charges_of_unlike_sites_e": {"Y1": 1.52, "Y2": 1.48, "Y3": 1.61}, "mean_basin_volumes_Å3": {"Y": 18.8, "Pd": 38.1, "O": 13.8}}, "structure": {"cell": {"a": 6.595, "b": 6.946, "c": 7.522, "beta": 106.21}, "sites": [["Y", "2e", 0.059, 0.25, 0.3797], ["Y", "2e", 0.0761, 0.25, 0.9022], ["Y", "4f", 0.4927, 0.0087, 0.2514], ["Pd", "2e", 0.7208, 0.25, 0.0456], ["Pd", "2e", 0.736, 0.25, 0.5663], ["O", "2e", 0.2653, 0.25, 0.1938]], "relaxed_in": "r²SCAN", "starting_structure": "a calculated one from the Alexandria database"}, "ground_state": {"method": "r²SCAN", "program": "our DFT code", "energy_above_hull_meV_per_atom": 55, "magnetic_order": "none"}, "run_times": {"this_property": ["Our DFT code, r²SCAN single point with Bader charges (14 atoms, 280 k-points): 23 s on 16 vCPUs (AMD EPYC)."]}}